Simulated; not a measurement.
{"formula": "CH10AlFN2O6P2", "space_group": "Cmcm", "property": "point defect", "of": {"defect": "H vacancy", "site": ["H", "8f", 0, 0.5167, 0.6261]}, "method": {"name": "HSE06 supercell at one k-point, with the atoms held where r²SCAN+rVV10 left them after a search in PBEsol, and corrected for its size", "program": "VASP 6.6.1, with our DFT code for the band gap and the permittivities, and pydefect 0.10.1 for the correction"}, "notes": ["The remaining notes are on the crystal's structure and ground state.", "The gap in r²SCAN+rVV10 is typically 20 to 30% too narrow, by our tests."], "caution": "Some of these results are doubtful; see the notes after them.", "structure": {"cell": {"a": 16.613, "b": 7.374, "c": 7}, "sites": [["N", "8g", 0.1782, 0.238, 0.25], ["H", "8f", 0, 0.5167, 0.6261], ["H", "8g", 0.1764, 0.3792, 0.25], ["H", "8g", 0.2373, 0.1919, 0.25], ["H", "16h", 0.1477, 0.1944, 0.1301], ["Al", "4a", 0, 0, 0], ["C", "4c", 0, 0.5726, 0.25], ["P", "8g", 0.0885, 0.7166, 0.25], ["O", "8g", 0.1652, 0.6086, 0.25], ["O", "16h", 0.0807, 0.1639, 0.5701], ["F", "4c", 0, 0.0935, 0.25]], "relaxed_in": "r²SCAN+rVV10", "starting_structure": "a measured one from the Crystallography Open Database"}, "values": {"host_band_gap_eV": 7.34, "stable_charges": [1, 0, -1], "transition_levels": [{"charges": "+1/0", "above_valence_band_eV": 1.48, "below_conduction_band_eV": 5.85}, {"charges": "0/-1", "above_valence_band_eV": 4.03, "below_conduction_band_eV": 3.3}]}, "ground_state": {"method": "r²SCAN+rVV10", "program": "our DFT code", "energy_above_hull_meV_per_atom": 0, "magnetic_order": "none"}, "notes_on_the_results": {"notes": ["Charges from +1 to −1 were calculated, in a supercell of 92 atoms whose images lie 9.1 Å apart. There, at one mean-value k-point, away from Γ, VASP relaxed seven defect structures with PBEsol, and then, with r²SCAN+rVV10, the best at each charge that the defect held. A relaxation stops, often at its first step in the second functional, once it is predicted to gain under 4 meV more in the first or 8 meV in the second, and that gain is counted. One that runs out of steps may have up to 50 meV left. The size correction (after Kumagai and Oba) uses a static permittivity of 4.6 to 5.6 by axis. Of three sites it is on the one that is lowest at a charge of −1, by 0.46 and 0.54 eV in PBEsol. Its other charges were started only there, and on another site its levels may differ. Of the four sites that H has, only three were calculated.", "VASP then ran HSE06 on three of the defect's structures and on the perfect cell, with the atoms held. Those are the states that were stable in r²SCAN or might become so, and the hybrid hasn't tested any other charge. The valence-band top is the perfect cell's highest level, moved by r²SCAN's step from its k-point to the true top, and the gap of 7.3 eV is HSE06's by our DFT code.", "As the Fermi level rises through the gap, the defect's charge goes from +1 to 0, then −1. (+1/0) lies 1.48 eV above the valence-band top and 5.85 eV below the conduction-band bottom. (0/−1) lies 4.03 eV above the valence-band top and 3.30 eV below the conduction-band bottom.", "Counting from the valence-band top, the study from r²SCAN+rVV10's energies, in the same gap, has (+1/0) at 1.26 eV; (0/−1) at 4.04 eV.", "At a charge of −1, its nearest C (at first 1.09 Å away) moves about 0.05 Å inwards. At a charge of 0, with one unpaired electron and 71% of the atoms' spin on one C, its nearest C (at first 1.09 Å away) moves about 0.05 Å outwards. At a charge of +1, its nearest C (at first 1.09 Å away) moves about 0.45 Å outwards, and one C and one O have formed a bond of 1.63 Å.", "At a charge of +1, HSE06 leaves a force of 1.2 eV/Å, net of any in the perfect cell, on an atom, so that state might gain up to some tenths of an eV by relaxing.", "HSE06 often makes so wide a gap too narrow, by a few tenths of an eV or, in the widest, by over 2 eV, so levels may lie further from one edge or both than is given, and one just inside the true gap may be missed."], "on_the_method": {"known_error": "This sort of defect wasn't checked systematically, but donors' levels deeper than 0.1 eV were 0.3 eV from measured ones on average, and anion vacancies' 0.5 eV."}}, "run_times": {"this_property": ["Our DFT code, r²SCAN single point (46 atoms, 24 k-points): 11 s on 4 vCPUs (AMD EPYC).", "Our DFT code, r²SCAN single point (46 atoms, 90 k-points): 11 s on 16 vCPUs (AMD EPYC).", "Our DFT code, r²SCAN single point with band energies, 2 runs (46 atoms, 24 k-points): 8 s (bands at 18 k-points) and 11 s (bands at 33 k-points) on 16 vCPUs (AMD EPYC).", "Our DFT code, HSE06 single point with band energies (46 atoms, 3×3×3 k-mesh, bands at 2 k-points): 2.1 min on 16 vCPUs (AMD EPYC).", "Our DFT code, r²SCAN single point with band energies (46 atoms, 48 k-points, bands at 4 k-points): 8 s on 16 vCPUs (AMD EPYC).", "Our DFT code, r²SCAN DFPT Γ-point phonons, permittivity and Born charges with their ground state (46 atoms, 24 k-points, further k-points of its own for the field's response): 65 s on 16 vCPUs (AMD EPYC).", "pydefect, finite-size charge corrections, 9 runs: 2 to 4 s each on 4 vCPUs, summing to 23 s.", "Its runs, timed or not, include those on the perfect crystal, and the semilocal search for the defect's structures."]}}